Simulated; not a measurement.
{"formula": "Mg(ClO3)2·2H2O", "space_group": "P2_1/c", "property": "relaxed structure and formation energy", "method": {"name": "r²SCAN+rVV10", "program": "dft", "known_error": "On layered crystals in our tests, it missed measured formation enthalpies by 0.08 eV per atom and volumes by 1.9% on average. Its competing phases and elements may have used any of our builds. Put on one zero, their energies agreed within 0.13 meV per atom in nine of ten, but about one magnetic run in fifty ended in another state."}, "notes": ["The hull is built from a list of measured and predicted phases of these elements, in the same method. Most of those were relaxed by a learned potential and then loosely by DFT, which in a few left the potential's cell as it was.", "The formation energy leaves out zero-point energy, which matters with so much hydrogen.", "A label such as H1 counts that element's sites, in the structure's order.", "The formation energy is relative to hcp Mg, H₂ molecules, Cl₂ molecules and O₂ molecules.", "Our list of phases has no other structure of this formula, so none was compared.", "The gap in r²SCAN+rVV10 is typically 20 to 30% too narrow, by our tests."], "values": {"formation_energy_eV_per_atom": -0.878, "energy_above_hull_meV_per_atom": 56, "cohesive_energy_eV_per_atom": 3.32, "band_gap_eV": 5.94, "gap_is_direct": false, "least_direct_gap_eV": 6.07, "density_g_per_cm3": 2.35, "volume_Å3_per_atom": 10.72, "magnetic_order": "none", "dimensions_of_bonding": 2, "is_polar": false, "nearest_neighbours_Å": {"H–O": 0.97, "Cl–O": 1.49, "Mg–O": 2.04}, "neighbours": {"Mg": "6 O (2 at 2.04, 2 at 2.06 and 2 at 2.09 Å) [MgO₆ octahedron]", "H1 and H2": "1 O at 0.97 to 0.98 Å, facing 1 O at 1.82 to 1.96 Å (O–H···O 156 to 168°)", "Cl": "3 O (2 at 1.49 and 1 at 1.51 Å)", "O1 and O2": "1 Cl at 1.49 to 1.51 Å and 1 Mg at 2.06 to 2.09 Å", "O3": "2 H at 0.97 and 0.98 Å (105° apart) and 1 Mg at 2.04 Å", "O4": "1 Cl at 1.49 Å"}, "lowest_mixture_of_other_formulas": [{"formula": "MgCl2·2H2O", "space_group": "C2/m", "share_of_atoms": 0.6, "formation_energy_eV_per_atom": -1.512, "structure_is_from": "the Materials Project"}, {"formula": "O2", "space_group": "C2/m", "share_of_atoms": 0.4, "formation_energy_eV_per_atom": -0.068, "structure_is_from": "the Materials Project"}], "energy_above_that_mixture_meV_per_atom": 56}, "structure": {"cell": {"a": 6.223, "b": 5.328, "c": 9.78, "beta": 97.26}, "sites": [["Mg", "2a", 0, 0, 0], ["H", "4e", 0.2686, 0.1455, 0.4174], ["H", "4e", 0.3868, 0.2381, 0.0507], ["Cl", "4e", 0.2444, 0.6683, 0.2579], ["O", "4e", 0.0351, 0.6971, 0.3188], ["O", "4e", 0.1978, 0.7602, 0.6099], ["O", "4e", 0.269, 0.2078, 0.9767], ["O", "4e", 0.3939, 0.6384, 0.827]], "relaxed_in": "r²SCAN+rVV10", "before_relaxation": {"source": "a calculated one from the Materials Project", "space_group": "P2_1/c", "cell": {"a": 6.678, "b": 5.826, "c": 9.95, "beta": 97.48}, "sites": [["Mg", "2a", 0, 0, 0], ["H", "4e", 0.239, 0.1562, 0.4265], ["H", "4e", 0.3662, 0.2242, 0.0504], ["Cl", "4e", 0.2423, 0.6841, 0.26], ["O", "4e", 0.0522, 0.6951, 0.3292], ["O", "4e", 0.1819, 0.7348, 0.6167], ["O", "4e", 0.2498, 0.2028, 0.9808], ["O", "4e", 0.3878, 0.6458, 0.8302]]}}, "notes_on_the_results": {"notes": ["DFT reaches this structure both by itself and after a learned potential has taken the relaxation's first steps. No distortion of lower symmetry was looked for, except any that an order of spins or orbitals brings, so the crystal may be unstable against one.", "Through its 6 O, Mg shares corners with 4 Cl. Through its 3 O, Cl shares corners with 2 Mg.", "The strongest bonds, judged by their lengths, form layers, and the shortest contact between those is H–O at 1.82 Å. Between atoms other than H it is O–O at 2.78 Å.", "No moments survive from a start with parallel spins.", "The band gap is indirect, from the zone-boundary point k = (0.5, 0, 0) to a point near k = (0.5, 0.39, 0). The least direct gap lies at a point near k = (0.37, 0.26, 0). Here k is in the reciprocal axes of the conventional cell."]}, "run_times": {"relaxation_and_ground_state": ["r²SCAN+rVV10 single point, 2 runs (30 atoms, spin-polarised): 7 s (36 k-points) and 9 s (24 k-points) on 16 vCPUs (AMD EPYC).", "r²SCAN+rVV10 relaxation, 4 runs (30 atoms): from 11 s (120 k-points, 2 steps) to 23 s (36 k-points, 13 steps) on 16 vCPUs (AMD EPYC), summing to 66 s.", "r²SCAN+rVV10 single point with band energies, 4 runs (30 atoms, 36 k-points): from 8 s (bands at 15 k-points) to 10 s (bands at 73 k-points) on 16 vCPUs (AMD EPYC), summing to 36 s.", "Together these used 31 vCPU-minutes."]}}